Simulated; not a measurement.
{"formula": "Ca2MgAu2Ga3", "space_group": "Cm", "property": "optical response and colour of a metal", "method": {"name": "r²SCAN", "program": "dft", "known_error": "In our tests on 21 metals, its reflectance near 633 nm missed the measured one by 4 percentage points in the median, but by 19 to 28 in copper, TiN and AuAl₂, and in an earlier test by 38 in VN."}, "notes": ["The spectrum is that of independent particles, without local fields or spin–orbit coupling. The free electrons' damping isn't calculated, but taken as 0.1 eV. The transitions between bands are smeared by 0.1 eV, and their lifetimes, which would smooth peaks and dips, are left out.", "A reflectance is a flat surface's at normal incidence, and the colour is that of its mirror reflection in daylight. They and ε are means over polarisations. The film is free-standing and has that mean ε, and the sunlight is AM1.5G. The sphere is far smaller than the wavelength, and a value for a range is a mean over photon energy. The dip is the lowest clear local minimum from 390 to 750 nm, and its place is only rough.", "r²SCAN puts the filled d bands of Au too high, so any transitions from them begin too low, in a true metal by some tenths of an eV.", "The lowest plasmon is taken as the first energy at which ε₁ rises through zero with an ε₂ under 2, or under 5 if that zero is sharp. The strongest peak of energy loss can lie far higher. Over 8 eV ε₁ often grazes zero, so the plasmon can be many eV wide, and another zero could have counted. Its energy hasn't been tested against measurement."], "structure": {"cell": {"a": 10.337, "b": 4.435, "c": 7.155, "beta": 92.19}, "sites": [["Ca", "2a", 0, 0, 0], ["Ca", "2a", 0.1573, 0, 0.5242], ["Mg", "2a", 0.4345, 0, 0.3197], ["Au", "2a", 0.2877, 0, -0.0012], ["Au", "2a", 0.8682, 0, 0.5328], ["Ga", "2a", 0.4484, 0, 0.7114], ["Ga", "2a", 0.7026, 0, 0.8282], ["Ga", "2a", 0.7175, 0, 0.2117]], "relaxed_in": "r²SCAN", "starting_structure": "a calculated one from the Open Quantum Materials Database"}, "values": {"unscreened_plasma_energy_of_free_electrons_eV": 4.33, "least_unscreened_plasma_energy_over_polarisations_eV": 3.73, "polarisation_of_plasmon_and_onset": "in the direction in which the crystal conducts best", "lowest_plasmon_eV": 12.38, "interband_onset_eV": null, "reflectance_percent": {"450 nm": 58, "550 nm": 55, "633 nm": 55, "650 nm": 55}, "permittivity_at_633_nm": {"ε1": -2.2, "ε2": 20}, "dip_in_reflectance": {"wavelength_nm": 530, "reflectance_percent": 55}, "interband_ε2": {"0.5 eV": 61, "0.75 eV": 45, "1 eV": 31, "1.25 eV": 22, "1.5 eV": 21, "2 eV": 20, "3 eV": 14, "5 eV": 4.6}, "plasmonic_quality_−ε1/ε2_at_633_nm": 0.11, "colour_CIELAB": {"L*": 79, "a*": 1, "b*": -2, "C*": 3}, "sunlight_absorbed_by_an_opaque_piece_percent": 39, "daylight_through_a_10_nm_film_percent": 23, "width_of_hyperbolic_range_eV": 0.0, "absorption_of_a_small_sphere_in_water_um2_per_um3": {"400 to 700 nm": 15, "700 to 1350 nm": 6.0}, "mean_interband_ε2_from_800_to_2500_nm": 34}, "ground_state": {"method": "r²SCAN", "program": "dft", "energy_above_hull_meV_per_atom": 55, "magnetic_order": "none"}, "notes_on_the_results": {"notes": ["The free electrons' plasma energy is 4.33 eV (4.9 along b, 4.3 at 27° from a and 3.7 at 25° from c). The plasmon is given for light polarised in the direction in which the crystal conducts best. That polarisation's ε₁ first rises through zero at 1.82 eV, but with an ε₂ of 14 that is too damped to count as a plasmon. The lowest zero that is sharp, or has little loss, is the plasmon at 12.38 eV.", "For light polarised in the direction in which the crystal conducts best, the ε₂ of the transitions between bands is already over 1 at 0.3 eV, the lowest energy that is looked at, so no onset is given. A clear window, in which it stays under 1 just above the plasmon, is looked for only where the plasmon lies under 5 eV.", "At 633 nm, by axis, ε is −6.4 + 24i at 24° from c, −2.1 + 21i at 27° from a and 1.9 + 15i along b. Depending on the polarisation, the reflectance runs from 47 to 62%, a contrast of 15 points.", "The absorption of a small sphere of it in water has no strong, clear peak between 0.5 and 5 eV, but rises to 105 μm² per μm³ by 5 eV. The sphere's plasmon needs ε₁ near −3.5 and a small ε₂.", "From 1.20 eV to 2.52 eV, ε₁ is negative for one polarisation and positive for another. But to count as hyperbolic it has to be larger in size than ε₂ in both, and no such range is 0.05 eV wide. Within that stretch it comes nearest at 1.44 eV, where ε is −8.3 + 16i along b and 6.9 + 25i at 26° from a."]}, "run_times": {"this_property": ["r²SCAN single point with independent-particle optics (8 atoms, 360 k-points, 113 bands, k·p interpolation between the k-points): 2.6 min on 4 vCPUs (AMD EPYC)."]}}